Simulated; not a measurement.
{"formula": "CsRbSiSe3", "space_group": "C2/m", "property": "spin–orbit splittings at the band edges", "method": {"name": "r²SCAN with spin–orbit coupling", "program": "dft", "known_error": "In our tests on 11 semiconductors with no atom heavier than tellurium, r²SCAN's split-off energies were typically 5% under the measured ones (in Carrier and Wei, arXiv:cond-mat/0403409), while its gaps are usually too narrow, and its spin splittings have had only one test against measurement (Sakano et al., arXiv:1205.3005)."}, "notes": ["The bands, and so the gap, were made self-consistent with spin–orbit coupling, with no atom moved.", "The crystal has an inversion, which with time reversal keeps every level twofold, so no band's spins are split.", "Coordinates of k are in the reciprocal axes of the conventional cell.", "The remaining notes are on the crystal's structure and ground state.", "The gap in r²SCAN+rVV10 is typically 20 to 30% too narrow, by our tests."], "caution": "The crystal's structure or ground state is in some doubt; see the notes after the results.", "values": {"r²SCAN_gap_without_the_coupling_eV": 2.54, "r²SCAN_gap_with_the_coupling_eV": 2.53, "valence_top_at": "Γ", "conduction_bottom_at": "zone-boundary point k = (1, 0, −0.5)", "valence_spin_splitting_meV": 0, "valence_spin_splitting_coefficient_α_eV_Å": 0, "conduction_spin_splitting_meV": 0, "conduction_spin_splitting_coefficient_α_eV_Å": 0}, "structure": {"cell": {"a": 13.681, "b": 7.24, "c": 9.882, "beta": 122.18}, "sites": [["Cs", "4i", 0.0853, 0, 0.3655], ["Rb", "4i", 0.3047, 0, 0.1829], ["Si", "4i", 0.3884, 0, 0.8232], ["Se", "4g", 0, 0.261, 0], ["Se", "4i", 0.2132, 0, 0.786], ["Se", "4i", 0.3978, 0, 0.6057]], "relaxed_in": "r²SCAN+rVV10", "starting_structure": "a calculated one, made by putting other elements into a structure from the Materials Project or the Crystallography Open Database and relaxing it with the learned potential PET-OMat"}, "ground_state": {"method": "r²SCAN+rVV10", "program": "dft", "energy_above_hull_meV_per_atom": 9, "magnetic_order": "none"}, "notes_on_the_results": {"notes": ["Without the coupling, neither edge is a threefold level that lies clear of the other bands, so no split-off energy is given.", "The remaining notes are on the crystal's structure and ground state.", "The crystal lies 9 meV per atom above another structure of this formula, one from OQMD in space group C2/m too but with its atoms arranged differently."]}, "run_times": {"this_property": ["r²SCAN single point, 2 runs (12 atoms): 16 s (100 k-points) and 17 s (30 k-points) on 4 vCPUs (Intel Xeon).", "r²SCAN single point with band energies (12 atoms, 30 k-points, bands at 66 k-points): 6 s on 16 vCPUs (AMD EPYC).", "r²SCAN single point with band energies, 3 runs (12 atoms, 30 k-points): from 13 s to 28 s (both of those: bands at 22 k-points) on 4 vCPUs (Intel Xeon), summing to 60 s.", "r²SCAN+SOC single point with band energies (12 atoms, 30 k-points, with a search for the band edges over many further k-points): 27 s on 16 vCPUs (Intel Xeon).", "Together these used 15 vCPU-minutes."]}}